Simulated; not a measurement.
{"formula": "AlSb", "space_group": "P6_3mc", "property": "point defect", "of": {"defect": "O on Sb's site"}, "method": {"name": "r²SCAN+rVV10 supercell at one k-point, searched from several starting structures in PBEsol, corrected for its size, and set against HSE06's band edges", "program": "VASP 6.6.1, with our DFT code for the band edges and the permittivity, and pydefect 0.10.1 for the correction"}, "notes": ["Charges from +1 to −3 were calculated, in a supercell of 48 atoms whose images lie 11.2 Å apart. There, at one mean-value k-point, away from Γ, VASP relaxed 20 defect structures with PBEsol, and then, with r²SCAN+rVV10, the best at each charge that the defect held. A relaxation stops, often at its first step in the second functional, once it is predicted to gain under 4 meV more in the first or 8 meV in the second, and that gain is counted. One that runs out of steps may have up to 50 meV left. The size correction (after Kumagai and Oba) uses a static permittivity of 11.1 to 11.7 by axis.", "O₂ is taken as no richer than at 1000 K and 1 bar, and all else is at 0 K.", "The remaining notes are on the crystal's structure and ground state.", "The gap in r²SCAN+rVV10 is typically 20 to 30% too narrow, by our tests.", "With spin–orbit coupling a gap in r²SCAN+rVV10 is usually too narrow, so it needn't be nearer the real one than the gap without."], "caution": "Some of these results are doubtful; see the notes after them.", "values": {"host_band_gap_eV": 1.64, "stable_charges": [1, -1, -2], "further_charges_may_be_stable": true, "transition_levels": [{"charges": "+1/-1", "above_valence_band_eV": 0.58, "below_conduction_band_eV": 1.06}, {"charges": "-1/-2", "above_valence_band_eV": 1.62, "below_conduction_band_eV": 0.02}], "formation_energy_with_fermi_level_at_valence_band_top_eV": {"+1": 2.95, "0": 3.54, "-1": 4.11, "-2": 5.73, "-3": 7.51}, "formation_energy_with_fermi_level_in_mid_gap_eV": 3.29, "growth_for_these_energies": {"favours_the_defect": "most", "chemical_potentials_from_elements_at_0_K_eV": {"O": -5.62, "Sb": -0.46}, "in_equilibrium_with": ["elemental Al", "solid Al₂O₃ from the Materials Project"]}, "unpaired_electrons": {"+1": 0, "-1": 0, "-2": 1}, "capture_of_a_carrier": {"charge_before": 1, "captures": "electron", "zero_phonon_line_eV": 1.05, "relaxation_energy_eV": 0.29, "mean_phonon_energy_meV": 18, "huang_rhys_factor": 15.5, "classical_barrier_to_nonradiative_capture_eV": 0.5, "emission_peak_if_radiative_eV": 0.76, "emission_width_at_300_K_eV": 0.29}}, "structure": {"cell": {"a": 4.339, "c": 7.156}, "sites": [["Al", "2b", "1/3", "2/3", 0], ["Sb", "2b", "1/3", "2/3", 0.3736]], "relaxed_in": "r²SCAN+rVV10", "starting_structure": "a calculated one from the Materials Project"}, "ground_state": {"method": "r²SCAN+rVV10", "program": "our DFT code", "energy_above_hull_meV_per_atom": 7, "magnetic_order": "none"}, "notes_on_the_results": {"notes": ["Aligned by the mean electrostatic potential, HSE06's valence-band top lies 0.20 eV below r²SCAN+rVV10's, and its conduction-band bottom 0.05 eV above r²SCAN+rVV10's, whose gap is 1.39 eV with the supercell's settings. These values leave out spin–orbit coupling, which narrows the ground state's gap by 0.22 eV. Unless it is said below, a deep level stays put while those edges move, so its depth changes by that edge's shift.", "The level (+1/−1) takes more than one electron at once, but there the charge 0 lies 0.01 eV higher, so near that a negative U isn't shown.", "At a charge of +1, it has 3 Al at 1.93 Å, where Sb had 4 Al at 2.67 Å (of which 1 Al is now 3.97 Å away), and lies 0.7 Å off the site. At a charge of −1, it has 3 Al at 1.87 to 1.96 Å, where Sb had 4 Al at 2.67 Å (of which 1 Al is now 3.29 Å away), and lies 1.0 Å off the site, and one Al atom has moved 1.2 Å towards the defect's site. At a charge of −2, with one unpaired electron and 51% of the atoms' spin on two Al, one O and one Sb, it has 3 Al at 1.80 to 1.93 Å, where Sb had 4 Al at 2.67 Å (of which 1 Al is now 3.34 Å away), and lies 1.0 Å off the site, and one Al atom has moved 1.3 Å towards the defect's site.", "At a charge of +1 the defect can capture an electron from the conduction-band bottom, which frees 1.05 eV. The atoms then move, by 3.6 amu^½ Å in mass-weighted distance, and give 0.29 eV to phonons, so the emission peaks at 0.76 eV. By the forces that set off that motion, the phonons' mean energy is 18 meV, and so the Huang–Rhys factor is 16. That makes the band 0.17 eV wide at half its height in the cold, and 0.29 eV at 300 K. The two states' parabolas cross 0.50 eV up, which is the classical barrier to capture without light. Any error in HSE06's gap passes into these energies. This capture is at the level (+1/0), 0.59 eV above the valence-band top and 1.05 eV below the conduction-band bottom. That isn't among the levels above, since the state at a charge of 0 misses being stable by 0.01 eV where it comes nearest. In that state, with one unpaired electron and 33% of the atoms' spin on one Al, it has 3 Al at 1.92 Å, where Sb had 4 Al at 2.67 Å (of which 1 Al is now 3.44 Å away), and lies 0.7 Å off the site. Stiff modes rule the phonons' mean energy, so the Huang–Rhys factor is a lower bound. In our tests in GaN, this method's emission peaks were 0.15 to 0.9 eV too low.", "That near the conduction-band bottom, and at so high a charge, (−1/−2) may not lie in the gap at all, given the error of the correction for the cell's size.", "At a charge of −3, where it isn't stable, the last carriers may be the band's own, which only so small a cell holds near the defect. The size correction reaches 1.8 eV, so the energy at a charge of −3 is less sure. The level (−1/−2) lies inside r²SCAN's own conduction band, and would leave the gap if it moved with that edge to HSE06's. Only the nearest neighbours are listed, so longer bonds may be left out.", "The remaining notes are on the crystal's structure and ground state.", "The crystal lies 7 meV per atom above another structure of this formula, a measured one (COD 9008832) in space group F-43m."], "on_the_method": {"known_error": "Twenty donors' levels were 0.15 eV from measured ones on average, but the seven deeper than 0.1 eV were 0.4 off and the worst 1.4; formation energies were 0.5 eV off for Schottky and Frenkel pairs, nearly all in halides, and a like calculation of neutral oxygen vacancies was 0.8 eV off."}}, "run_times": {"this_property": ["Our DFT code, r²SCAN single point, 2 runs (4 atoms): 5 s (108 k-points) and 6 s (486 k-points) on 4 vCPUs (AMD EPYC).", "Our DFT code, r²SCAN single point with band energies, 3 runs (4 atoms): from 5 s (108 k-points, bands at 23 k-points) to 9 s (196 k-points, bands at 4 k-points) on 4 vCPUs, summing to 22 s.", "Our DFT code, HSE06 single point with band energies (4 atoms, 144 k-points, bands at 1 k-point): 10 s on 16 vCPUs (AMD EPYC).", "Our DFT code, r²SCAN DFPT Γ-point phonons, permittivity and Born charges with their ground state (4 atoms, 245 k-points, 600-point k-mesh for the density and further k-points of its own for the field's response): 1.9 min on 4 vCPUs (Intel Xeon).", "pydefect, finite-size charge corrections, 21 runs: 2 to 3 s each on 4 vCPUs (AMD EPYC), summing to 53 s.", "Its runs, timed or not, include those on the perfect crystal, and any on an element, but not those behind its hull of competing phases."]}}